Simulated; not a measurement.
{"formula": "SrMg3SiN4", "space_group": "I4_1/a", "property": "point defect", "of": {"defect": "interstitial H"}, "method": {"name": "HSE06 supercell at one k-point, with the atoms held where r²SCAN left them after a search in PBEsol, and corrected for its size", "program": "VASP 6.6.1, with our DFT code for the band gap and the permittivities, and pydefect 0.10.1 for the correction", "known_error": "Hydrogen's levels were 0.09 eV from measured ones on average in eight semiconductors, though in wide gaps it came out deep where a shallow state is also seen."}, "notes": ["Charges from +1 to −3 were calculated, in a supercell of 72 atoms whose images lie 10.6 Å apart. There, at one mean-value k-point, away from Γ, VASP relaxed 17 defect structures with PBEsol, and then, with r²SCAN, the best at each charge that the defect held. A relaxation stops, often at its first step in the second functional, once it is predicted to gain under 4 meV more in the first or 8 meV in the second, and that gain is counted. One that runs out of steps may have up to 50 meV left. The size correction (after Kumagai and Oba) uses a static permittivity of 16.7 to 17.1 by axis.", "VASP then ran HSE06 on six of the defect's structures and on the perfect cell, with the atoms held. Those are the states that were stable in r²SCAN or might become so, and the hybrid hasn't tested any other charge. The valence-band top is the perfect cell's highest level, moved by r²SCAN's step from its k-point to the true top, and the gap of 3.8 eV is HSE06's by our DFT code.", "Only its likeliest places were calculated, so a lower one may have been missed. Only the nearest neighbours are listed, so longer bonds may be left out.", "The remaining notes are on the crystal's structure and ground state.", "The gap in r²SCAN is typically 20 to 30% too narrow, by our tests."], "caution": "Some of these results are doubtful; see the notes after them.", "structure": {"origin_choice": 2, "cell": {"a": 11.519, "c": 13.543}, "sites": [["Sr", "16f", 0.2393, 0.0113, 0.3248], ["Mg", "16f", 0.0032, 0.3898, 0.8204], ["Mg", "16f", 0.0213, 0.4104, 0.5604], ["Mg", "16f", 0.0264, 0.4044, 0.0621], ["Si", "16f", 0.0358, 0.427, 0.3064], ["N", "16f", 0.0436, 0.096, 0.4171], ["N", "16f", 0.0531, 0.0767, 0.2001], ["N", "16f", 0.0804, 0.0749, 0.6856], ["N", "16f", 0.0934, 0.086, 0.9485]], "relaxed_in": "r²SCAN", "starting_structure": "a measured one from the Crystallography Open Database"}, "values": {"host_band_gap_eV": 3.76, "stable_charges": [1, -1], "transition_levels": [{"charges": "+1/-1", "above_valence_band_eV": 2.79, "below_conduction_band_eV": 0.97}]}, "ground_state": {"method": "r²SCAN", "program": "our DFT code", "energy_above_hull_meV_per_atom": 0, "magnetic_order": "none"}, "notes_on_the_results": {"notes": ["As the Fermi level rises through the gap, the defect's charge goes from +1 to −1. (+1/−1) lies 2.79 eV above the valence-band top and 0.97 eV below the conduction-band bottom. It takes more than one electron at once (negative U), and there the charge 0 lies 0.73 eV higher.", "Counting from the valence-band top, the study from r²SCAN's energies, in the same gap, has (+1/−1) at 2.77 eV.", "At a charge of +1, it has 1 N at 1.04 Å. At a charge of −1, it has 3 Mg at 1.85 to 1.92 Å and 1 Sr at 2.20 Å.", "HSE06 often makes so wide a gap too narrow, by a few tenths of an eV or, in the widest, by over 2 eV, so levels may lie further from one edge or both than is given, and one just inside the true gap may be missed."]}, "run_times": {"this_property": ["Our DFT code, r²SCAN single point (72 atoms, 16 k-points): 28 s on 4 vCPUs (Intel Xeon 6975P-C).", "Our DFT code, HSE06 single point with band energies (72 atoms, 2×2×2 k-mesh, bands at 2 k-points): 3.5 min on 32 vCPUs (AMD EPYC).", "Our DFT code, r²SCAN single point with band energies (72 atoms, 3×3×3 k-mesh, bands at 4 k-points): 13 s on 16 vCPUs (AMD EPYC).", "Our DFT code, r²SCAN DFPT Γ-point phonons, permittivity and Born charges with their ground state (72 atoms, 16 k-points, further k-points of its own for the field's response): 5.7 min on 16 vCPUs (AMD EPYC).", "pydefect, finite-size charge corrections, 28 runs: 2 to 4 s each on 4 vCPUs (AMD EPYC), summing to 66 s.", "Its runs, timed or not, include those on the perfect crystal, and the semilocal search for the defect's structures."]}}